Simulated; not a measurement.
{"film": "CoSi2", "face": "CoSi₂(110)", "precursor": "CoCp(CO)2", "co_reactants": ["SiCl4", "H2"], "abbreviations": {"CpH": "cyclopentadiene, C5H6", "Cp": "cyclopentadienyl, C5H5"}, "about": "A calculated cycle of thermal atomic layer deposition (ALD), in growth on one face of the film itself, so it says nothing of nucleation on another material. Its values are calculated, and use a measurement only where they say so. The precursor and the process may never have been tried, and volatility wasn't calculated. * marks an adsorbed species, (g) a gas and (s) a solid. Formulas show which atoms are joined, and no multiple bonds.", "caveat": "In rev-vdW-DF2's tests of this slab with Cl, CO and an adatom, a finer k-mesh than the energies' moved an energy of adsorption by up to 0.03 eV (1.8%), a wider cell (where the site was the same) by 0.02 eV (1.3%), and more held layers by 0.03 eV (1.8%), where the percentages are of those energies' mean size.", "series": ["Thermal ALD on CoSi₂(110) with SiCl4 and then H2, in which the metal's precursor changes", "Thermal ALD on CoSi₂(110) from CoCp(CO)2, in which the co-reactant changes", "Thermal ALD from CoCp(CO)2 and SiCl4 and then H2, in which the film or its face changes"], "conditions": "CoCp(CO)2 at 10 Pa for 2 s, then SiCl4 at 100 Pa for 10 s, then H2 at 100 Pa for 10 s, each followed by 5 s in vacuum.", "method": {"slab": "The slab was cut from the crystal at rev-vdW-DF2's lattice (a = 5.349 Å), and is 7.6 Å thick, with its lowest 60% of atoms held and Co and Si outermost. In rev-vdW-DF2 its surface energy is 16% above that of the lowest face that was tried, (111), at chemical potentials midway between those of the film's equilibria with its two neighbouring solids.", "dft": "Plane-wave PAW DFT in our DFT code. Each adsorbed fragment and each step was calculated alone on a slab about 11 to 14 Å wide. Learned potentials proposed poses and paths, and rev-vdW-DF2 gave the structures and the adsorbates' harmonic vibrations. r²SCAN+rVV10, optB88-vdW and RPBE are single points on those. optB88-vdW is close kin to rev-vdW-DF2, so their agreement shows little. RPBE has no dispersion, and can leave a molecule unbound on those structures, which acts as a false barrier to its landing, so its kinetics means little for bulky precursors.", "network": "The steps were listed by rule: the loss of each ligand, the scissions of small fragments, chosen transfers of H and of ligands, and the ways to volatile products. A step outside that list may be faster. A metal complex or silane that any of our cycles doses is taken only in the pose in which it lands, even where a step makes it on the face. Some have a form that is lower by 0.2 to about 2 eV, so such a step can be far too slow. A larger ligand breaks down only by the one or two routes that a rough search with the learned potential PET-MAD found easiest, and takes H in one order. That choice matters: for one Ru precursor, adding other cycles' carbon fragments cut the growth 7 to 600 times, and the precursor's own deposition thousands of times.", "rates": "Harmonic transition-state theory, on the adsorbates' own modes less a saddle's lowest, with those under 50 cm⁻¹ raised to that, and ideal gases with their full entropy. There's no tunnelling, and equivalent paths count once. Diffusion and a molecule's landing in its adsorbed state are assumed to have no barrier. An atom joins or leaves a solid, with no barrier, as a bare adatom. On a flat face a lone one usually lies well above the solid, so the last ligand may leave more easily at a real step or island. A metal atom can also do so with one of the face's O, as at a kink, and in a further run with one halogen. Either can give etching, which may or may not be real. Where DFT's layers of a compound film's own elements, or of Al or Zn, gather into islands, atoms also pass straight between those and the solids, which can speed etching as well as growth, though a step's values are a lone adatom's. Other atoms first have to leave theirs.", "simulation": "Our own mean-field rate equations, with 15 sites a nm² and nothing fitted to measurements, ran from the clean face for up to 100 cycles. Residues can go on building up for thousands, so even a growth that isn't marked as still changing may later fall, or stop. By-products never return, one with a metal, Si or B but no C or H leaves no faster than its vapour pressure in that functional allows (where it isn't also a reactant, and the calculated solids and 100 Pa of O2 can make it up; RPBE's is often many powers of ten above the others', and can give false etching), and the face keeps its structure. In a cycle, residues stay on top and block the face, and a solid that their chemical potentials favour is only noted. The precursor was also run by itself, on the steps that all its cycles on this face share, and once more with its metal's carbides, nitrides, oxides and phosphides free to grow and one atomic layer of the film within reach. Any carbon of its own can also become graphite, with no barrier, in a third such run, and in no other. In those three its own O, and its N except on a nitride, are crowded as its other fragments are. No other solid has a surface of its own, so the model can miss the growth of an oxide that ends a real window. The cycles ended sooner only where they repeated exactly, or were very slow to integrate. Any others are marked as still changing if their deposit varied by over 5% plus 0.005 atoms a nm² in the last 30, unless they swing. A swing's mean can depend on the time steps. The metal and each calculated compound of the film's two elements can grow, with no barrier to nucleation or to mixing, though a bare metal atom reaches a compound only through its pure solid, and one atomic layer of the earlier film can react in each cycle, or in the whole of a reactant's run by itself. Many windows rest on that depth. Si or B that nothing takes up stays adsorbed, so its dose limits itself by assumption. Bare foreign adatoms that are under 1e-20 a site name no solid, unless the face also holds islands of them, or bare carbon chains.", "crowding": "A fragment's binding weakens as in DFT's layers of it, or of one with the same two or more atoms other than H, and steeply beyond the densest, which a small cell can make too sharp for a large ligand. Any other, and NH3, is raised by the layer's spreading pressure times its van der Waals footprint, and if it's volatile by at most its binding. Any attraction in DFT's layers is left out, unless single atoms gather into islands. A gas with a calculated vapour pressure counts as volatile above 1e-4 Pa, a sharp switch that can itself start or stop the growth. Only this cycle's own layers lend their curves, so another cycle on this face may crowd the same fragment differently. A molecule that may lie on top of the layer takes almost no room, so one that evaporates slowly can pile up past a layer. A metal complex's saddle is raised as its reactants are, and any other by the mean of its two sides. There are no hydrogen bonds between unlike species, so NH3 and H2O are hindered too much. In 5678 of our rev-vdW-DF2 calculations of a fragment or a saddle in a layer of another, made after this rule was chosen, the mean rise was 0.52 eV, and 0.80 eV by this rule, whose mean error was 0.50 eV (77% of the rises' mean size). 40% of those layers were of O, CO, Cl or F, and 75% on pure metals. A full layer can jam, since a step's products need their whole size in it, which can give a false lack of growth. Growth can be very sensitive to those sizes: making one residue 7% smaller cut one cycle's a hundredfold, and giving fragments that differ only in H their own sizes, in place of one, moved some onsets by over 200 K, in several functionals alike. The model also assumes that H crowds only H, that bare metal atoms crowd only each other, that a co-reactant's own O, N, halogen, Si, B, Al or Zn species crowd only each other (but for O beside a halide or oxide precursor), and that all the rest crowd each other. In DFT's layers those groups do crowd each other. The assumption stands in for a real layer's defects and for reactions on top of it, so the groups' amounts can add up to more than a real face holds. One further run has a single group. Where a layer was calculated in two cells, and its lone fragment binds more strongly in the wider one than in the narrower, that gain is left out, as is any smaller repulsion."}, "checks_against_measurements": ["This model missed our pass mark against published processes (70% of each outcome right, and temperatures within 50 K, better than guessing their median and 75% in order). So did an earlier version, whose cases guided its changes. It ran at its own doses, on flat faces, and is fitted to no case, but wasn't built blind to any. Growth counted, self-limited or not, at any temperature that the paper tried, unless one foreign solid stayed favoured. The figures are rev-vdW-DF2's. Its new cases are too few for a pass. Of 6 processes that grew the metal, it grew it in 3, but all of those are just old cases with one more dose. In 6 that grew an oxide or a nitride, it grew no metal, but nothing else either. For 7 precursors, its temperatures of decomposition were a mean 219 K from the published ones (42% of the absolute temperature; +162 K with its sign), or 120 K (23%; +40 K) if their carbon can become graphite, against 85 K for guessing their median. Many of the published ones are only upper bounds, and one is disputed. On the old cases, which are no test of the changes, it grew the metal in 19 of the 24 that did (RPBE in 4, and rev-vdW-DF2 in 2 if every adsorbate crowds every other), and wrongly in 3 of the 11 that didn't. It was off by 78 K (16%; +58 K) in 18 lowest reported temperatures of growth, against 47 K for guessing, and by 267 K (50%; +255 K) in 8 of decomposition, or 126 K (24%; +37 K) with graphite, against 86 K. Temperatures outside 50 to 650 °C count as those ends, and without graphite 9 of the 15 precursors didn't decompose below 650 °C. Most of the processes that grew the metal burn the ligands of Ru, Rh or Ir, and none confirms the model's growth from a chloride, or of a silicide or an aluminide.", "The model also missed our pass mark on published processes for Co, Cu, Ni, Pt, W and four nitrides, with no silicide or aluminide among them. They were listed beforehand, but the model was then changed after runs on closely related cycles, and a few weren't calculated. In rev-vdW-DF2 it grew the metal in 13 of 15 that did (7 if every adsorbate crowds every other, and 4 in RPBE), though two of those were only a Cu precursor's own decomposition. The count stayed at 13 until more of nitrogen's steps were added, which made it 14, but that came after these results had been seen, so the gain is no test. It grew the metal in just 2 of 12 more that had been set aside as poorer tests. It grew a conducting nitride in 2 of 10 that did, and only from 450 °C. Of 28 that gave an oxide, another nitride or nothing, it wrongly grew the conductor in 11 (4 with that crowding), and nothing in 14. With O₂ or O₃ as the only co-reactant, all 12 processes of Co, Cu, Ni and W really gave oxides, but it gave the metal in 7. It was off by a mean 122 K (23% of the absolute temperature; +89 K with its sign) in 11 lowest reported temperatures of growth, most of all on the nitrides, against 79 K for guessing their median. In 11 temperatures of decomposition, many only bounds and none on Cu or Ni, it was off by 264 K (51%; +264 K), or 135 K (26%; +84 K) with graphite, against 66 K. Those figures count as 650 °C the 2 that didn't grow below that, and the 7 that didn't decompose (1 with graphite).", "Against the tabulated enthalpies of 26 whole reactions of 12 precursors (halides, carbonyls and RuO₄), for each molecule of precursor, the mean absolute error was 1.57 eV (47% of the mean size) in rev-vdW-DF2, 1.59 (47%) in r²SCAN+rVV10, 1.94 (57%) in optB88-vdW and 1.76 (52%) in RPBE. Every one was too far uphill in every method, so the methods' spread doesn't show this error. VASP repeated three of them in all but RPBE, and was a further 0.05 to 0.36 eV uphill (2% to 13% of the error). In rev-vdW-DF2, 93 differences between them of over 0.3 eV (5.1 on average) were 15% off, and 95% had the right sign. So rev-vdW-DF2 missed our pass mark (0.5 eV and 15%). For 3 that burn two precursors' ligands, the mean absolute error was 5.53 eV (8.9% of the mean size) in rev-vdW-DF2, 4.46 (7.1%) in r²SCAN+rVV10, 5.67 (9.1%) in optB88-vdW and 4.88 (7.8%) in RPBE. So rev-vdW-DF2 missed our pass mark (the same).", "Against 15 barriers of small molecules on Ru, Rh, Ir and NiAl, derived from measurements (three are those of functionals that match molecular beams, one of them RPBE), the mean absolute error was 0.41 eV (46% of the mean size) in rev-vdW-DF2, 0.50 (55%) in r²SCAN+rVV10, 0.35 (39%) in optB88-vdW and 0.16 (18%) in RPBE. On average rev-vdW-DF2 put the 7 from the gas 0.56 eV (77%) too low, the 5 splittings on the surface 0.29 eV (31%) too low and the 3 recombinations 0.28 eV (22%) too high. In rev-vdW-DF2, 29 differences between them of over 0.2 eV (0.87 on average) were 58% off, and 86% had the right sign. So rev-vdW-DF2 missed our pass mark (0.2 eV and 25%, with differences under 50% off and 85% right in sign). RPBE met it. Trends between faces are barely tested. No measured case had a halogen, a precursor or a large ligand, or was on Mo or a silicide.", "Against 9 binding energies of H, O and small molecules on Ru, Rh and Ir, derived from measurements, the mean absolute error was 0.33 eV (29% of the mean size) in rev-vdW-DF2, 0.49 (43%) in r²SCAN+rVV10, 0.33 (29%) in optB88-vdW and 0.29 (25%) in RPBE. In rev-vdW-DF2, all of them were too strong. RPBE's error is mostly that of NH₃ and two alkanes, which it binds too weakly or not at all. In rev-vdW-DF2, 7 differences between them of over 0.2 eV (0.61 on average) were 25% off, and 100% had the right sign. So rev-vdW-DF2 missed our pass mark (0.2 eV and 25%, with differences under 50% off and 85% right in sign). Trends between faces are barely tested. No measured case had a halogen, a precursor or a large ligand, or was on Mo or a compound."], "this_network": {"fragments": 90, "steps": {"with a saddle": 127, "with no saddle on their lowest proposed path": 2, "with an estimated top": 1, "dropped, since a fragment of theirs falls apart by itself": 2}, "layers": 18}, "how_steps_are_given": "Each functional's list is the reaction energy and the barrier (electronic, in eV), and log10 of the rate constant per second at 200, 300 and 400 °C. All are for the bare face, and count from reactants that lie apart, so crowding changes them. A rate is the constant times each reactant's coverage, and a landing's is for one site at its dose's pressure. The bonds and the prefactor are rev-vdW-DF2's, and the prefactor goes with the electronic barrier at 300 °C. The lists of fastest steps rank only scissions, chosen transfers and desorption, and not additions or most other reverse steps, which may be faster.", "cycle": {"simulation": "rev-vdW-DF2's at 300 °C", "outcome": "self-limited growth, off the film's composition, with solid C favoured", "its last cycle's balance for each Co atom, to two figures, without traces but with side reactions, which an endless supply of gas can make huge": "CoCp(CO)2(g) + 0.51 H2(g) → Co(s) + 0.99 CpH(g) + 2 CO(g)", "route": "One closed route along that cycle's net flows, for one unit of Co. Others run beside it, so its net reaction needn't be the balance. On balance this route takes up no SiCl4.", "net": {"reaction": "CoCp(CO)2(g) + 1/2 H2(g) → Co(s) + CpH(g) + 2 CO(g)", "electronic energy, and free energy at 200, 300 and 400 °C with each gas at 1 bar, in eV": {"rev-vdW-DF2": [1.75, 0.6, 0.37, 0.14], "r²SCAN+rVV10": [1.68, 0.53, 0.29, 0.07], "optB88-vdW": [1.67, 0.52, 0.28, 0.06], "RPBE": [1.48, 0.33, 0.1, -0.13]}, "agreement": "The functionals agree on the sign at 300 °C, where they differ by up to 0.27 eV, or 104% of its mean size.", "by_other_methods": {"about": "Enthalpy at 298 K, partly from measurement. The gases and the solid's free atoms are in each method, in Gaussians, with rev-vdW-DF2's vibrations. The atoms condense by their elements' measured enthalpies of sublimation (CRC Handbook, 2000), and a compound forms from its elements in rev-vdW-DF2. It has no spin–orbit coupling, whose lowering of a heavy atom would put deposition further downhill. No rate or simulation uses it. Against the tabulated enthalpies of 12 reductions of gaseous halides and oxides by H₂, the mean absolute error was 0.46 eV (20% of the mean size) in ωB97M-V, 0.55 (23%) in ωB97M(2) and 0.35 (15%) in CCSD(T). So ωB97M-V missed our pass mark (0.5 eV and 15%). On the 26 reactions by which the slabs' methods were checked, the mean absolute error was 0.72 eV (21% of the mean size) in ωB97M-V, 0.85 (25%) in ωB97M(2) and 0.32 (9.4%) in CCSD(T). On the 3 that burn ligands, the mean absolute error was 1.68 eV (2.7% of the mean size) in ωB97M-V, 1.68 (2.7%) in ωB97M(2) and 0.32 (2.1%) in CCSD(T) (on the 1 that gave a value). No scored case had Rh or Ir. The double hybrid ωB97M(2) can break down on Ni and Co complexes: it gives 4.0 eV for Ni(CO)4 → Ni + 4 CO, over twice CCSD(T)'s 1.9. No scored case had Co.", "enthalpy_at_25_°C_eV": {"ωB97M-V": -0.13, "ωB97M(2)": 2.96}}}, "doses": [{"dose": "CoCp(CO)2", "sum": "CoCp(CO)2(g) → Co(cyclo[CCHCHCHCH])* + 2 CO(g) + 1/2 H2(g)", "steps": [{"step": "CoCp(CO)2(g) → CoCp(CO)2*", "rev-vdW-DF2": [-1.81, 0.0, 3.8, 3.7, 3.7], "r²SCAN+rVV10": [-2.11, 0.0, 3.8, 3.7, 3.7], "optB88-vdW": [-1.82, 0.0, 3.8, 3.7, 3.7], "RPBE": [-0.28, 0.0, 1.3, 0.9, 0.6]}, {"step": "CoCp(CO)2* → CoCp(CO)* + CO*, with no saddle by assumption", "note": "Many starts of CoCp(CO)2* fell apart as they relaxed on the learned potential PET-MAD, so the simulation lets it split and rejoin with no saddle, beside any path that has one. DFT didn't test that.", "reaction_energy_eV": {"rev-vdW-DF2": -1.24, "r²SCAN+rVV10": -1.34, "optB88-vdW": -1.21, "RPBE": -1.46}}, {"step": "CoCp(CO)* → Co(Cp)* + CO*", "rev-vdW-DF2": [-0.5, 0.61, 6.3, 7.4, 8.2], "r²SCAN+rVV10": [-0.5, 0.77, 4.6, 6.0, 7.0], "optB88-vdW": [-0.33, 0.54, 7.0, 8.0, 8.7], "RPBE": [-0.25, 0.61, 6.3, 7.5, 8.2], "bonds_at_the_saddle": "Co–C 2.36 Å", "log10_prefactor": 12.8}, {"step": "Co(Cp)* → Co(cyclo[CCHCHCHCH])* + H*", "rev-vdW-DF2": [0.21, 1.02, 4.3, 6.0, 7.2], "r²SCAN+rVV10": [0.16, 1.04, 4.1, 5.8, 7.0], "optB88-vdW": [0.05, 1.0, 4.5, 6.1, 7.3], "RPBE": [0.08, 0.93, 5.3, 6.8, 7.9], "bonds_at_the_saddle": "C–H 1.80 Å", "log10_prefactor": 15.0}, {"step": "CO* → CO(g)", "times": "2", "rev-vdW-DF2": [1.72, 1.72, -1.8, 1.2, 3.3], "r²SCAN+rVV10": [1.85, 1.85, -3.2, 0.1, 2.4], "optB88-vdW": [1.71, 1.71, -1.7, 1.3, 3.4], "RPBE": [1.39, 1.39, 1.7, 4.1, 5.8], "log10_prefactor": 16.3}, {"step": "2 H* → H2*", "times": "1/2", "rev-vdW-DF2": [0.13, 0.34, 10.7, 11.4, 11.8], "r²SCAN+rVV10": [0.29, 0.49, 9.2, 10.1, 10.7], "optB88-vdW": [0.09, 0.34, 10.7, 11.4, 11.8], "RPBE": [0.07, 0.31, 11.1, 11.7, 12.1], "bonds_at_the_saddle": "H–H 1.38 Å", "log10_prefactor": 14.4}, {"step": "H2* → H2(g)", "times": "1/2", "rev-vdW-DF2": [0.39, 0.39, 11.3, 11.8, 12.2], "r²SCAN+rVV10": [0.52, 0.52, 9.9, 10.7, 11.2], "optB88-vdW": [0.36, 0.36, 11.6, 12.1, 12.4], "RPBE": [0.22, 0.22, 13.0, 13.1, 13.1], "log10_prefactor": 15.3}]}, {"dose": "H2", "sum": "Co(cyclo[CCHCHCHCH])* + H2(g) → Co(s) + CpH(g)", "steps": [{"step": "H2(g) → H2*", "rev-vdW-DF2": [-0.39, 0.0, 5.8, 5.7, 5.7], "r²SCAN+rVV10": [-0.52, 0.0, 5.8, 5.7, 5.7], "optB88-vdW": [-0.36, 0.0, 5.8, 5.7, 5.7], "RPBE": [-0.22, 0.0, 5.7, 5.5, 5.3]}, {"step": "H2* → 2 H*", "rev-vdW-DF2": [-0.13, 0.21, 12.0, 12.3, 12.5], "r²SCAN+rVV10": [-0.29, 0.2, 12.2, 12.5, 12.7], "optB88-vdW": [-0.09, 0.25, 11.7, 12.0, 12.3], "RPBE": [-0.07, 0.24, 11.8, 12.1, 12.3], "bonds_at_the_saddle": "H–H 1.38 Å", "log10_prefactor": 14.2}, {"step": "Co(cyclo[CCHCHCHCH])* + H* → Co(Cp)*", "rev-vdW-DF2": [-0.21, 0.81, 5.2, 6.6, 7.7], "r²SCAN+rVV10": [-0.16, 0.88, 4.4, 6.0, 7.1], "optB88-vdW": [-0.05, 0.95, 3.6, 5.4, 6.6], "RPBE": [-0.08, 0.85, 4.7, 6.3, 7.3], "bonds_at_the_saddle": "C–H 1.80 Å", "log10_prefactor": 13.7}, {"step": "Co(Cp)* + H* → Co* + CpH*", "note": "Its top is the highest of several saddles.", "rev-vdW-DF2": [-0.64, 0.93, 4.6, 6.3, 7.5], "r²SCAN+rVV10": [-0.63, 1.08, 3.0, 4.9, 6.3], "optB88-vdW": [-0.74, 0.91, 4.9, 6.5, 7.6], "RPBE": [-0.81, 0.79, 6.1, 7.5, 8.5], "bonds_at_the_saddle": "Co–C 2.21 Å, C–H 1.47 Å", "log10_prefactor": 14.4}, {"step": "CpH* → CpH(g)", "rev-vdW-DF2": [1.58, 1.58, 2.4, 5.2, 7.1], "r²SCAN+rVV10": [1.9, 1.9, -1.0, 2.4, 4.8], "optB88-vdW": [1.51, 1.51, 3.2, 5.8, 7.7], "RPBE": [0.4, 0.4, 13.0, 13.1, 13.1], "log10_prefactor": 19.1}, {"step": "Co* → Co(s)", "reaction_energy_eV": {"rev-vdW-DF2": 1.18, "r²SCAN+rVV10": 1.08, "optB88-vdW": 1.07, "RPBE": 1.26}}]}]}, "competing_reactions": {"fastest_steps_of_each_reactant_and_ligand": {"CoCp(CO)2*": [{"step": "CoCp(CO)2* → CoCp(CO)* + CO*, with no saddle by assumption", "values": "as above"}, {"step": "CoCp(CO)2* → Co(CO)2* + (Cp)*", "rev-vdW-DF2": [-0.62, 0.33, 10.1, 10.8, 11.2], "r²SCAN+rVV10": [-0.67, 0.3, 10.5, 11.1, 11.4], "optB88-vdW": [-0.61, 0.29, 10.6, 11.2, 11.5], "RPBE": [-0.66, 0.21, 11.5, 11.9, 12.2], "bonds_at_the_saddle": "Co–C 2.85 Å", "log10_prefactor": 13.7}, {"step": "CoCp(CO)2* → CoCp(CO)* + CO*", "rev-vdW-DF2": [-1.24, 0.38, 9.1, 9.8, 10.3], "r²SCAN+rVV10": [-1.34, 0.5, 7.8, 8.7, 9.3], "optB88-vdW": [-1.21, 0.33, 9.6, 10.2, 10.6], "RPBE": [-1.46, 0.45, 8.3, 9.2, 9.7], "bonds_at_the_saddle": "Co–C 2.19 Å", "log10_prefactor": 13.1}, {"step": "CoCp(CO)2* → CoCp(CO)2(g)", "rev-vdW-DF2": [1.81, 1.81, -0.7, 2.6, 4.8], "r²SCAN+rVV10": [2.11, 2.11, -3.9, -0.1, 2.6], "optB88-vdW": [1.82, 1.82, -0.8, 2.5, 4.8], "RPBE": [0.28, 0.28, 13.0, 13.1, 13.1], "log10_prefactor": 18.4}], "SiCl4*": [{"step": "SiCl4* → SiCl4(g)", "rev-vdW-DF2": [0.42, 0.42, 11.8, 12.4, 12.7], "r²SCAN+rVV10": [0.51, 0.51, 10.9, 11.6, 12.1], "optB88-vdW": [0.53, 0.53, 10.6, 11.4, 11.9], "RPBE": [-0.26, 0.0, 13.0, 13.1, 13.1], "log10_prefactor": 16.1}, {"step": "SiCl4* → SiCl3* + Cl*", "rev-vdW-DF2": [-0.99, 0.47, 7.2, 8.1, 8.7], "r²SCAN+rVV10": [-1.09, 0.6, 5.8, 6.9, 7.7], "optB88-vdW": [-0.89, 0.51, 6.8, 7.8, 8.4], "RPBE": [-0.53, 0.81, 3.6, 5.0, 6.1], "bonds_at_the_saddle": "Si–Cl 2.06 Å", "log10_prefactor": 12.2}], "H2*": [{"step": "H2* → 2 H*", "values": "as above"}, {"step": "H2* → H2(g)", "values": "as above"}], "(Cp)*": [{"step": "(Cp)* → CHCHCHCHCH*", "rev-vdW-DF2": [0.03, 0.83, 5.4, 6.9, 7.9], "r²SCAN+rVV10": [-0.09, 0.69, 6.9, 8.2, 9.0], "optB88-vdW": [0.0, 0.94, 4.3, 6.0, 7.1], "RPBE": [-0.03, 0.84, 5.3, 6.8, 7.9], "bonds_at_the_saddle": "C–C 2.19 Å", "log10_prefactor": 14.2}, {"step": "(Cp)* → cyclo[CCHCHCHCH]* + H*", "rev-vdW-DF2": [0.38, 1.23, 2.4, 4.4, 5.9], "r²SCAN+rVV10": [0.28, 1.17, 3.0, 4.9, 6.3], "optB88-vdW": [0.4, 1.3, 1.6, 3.8, 5.3], "RPBE": [0.31, 1.41, 0.5, 2.8, 4.5], "bonds_at_the_saddle": "C–H 1.82 Å", "log10_prefactor": 15.2}], "CO*": [{"step": "CO* → CO(g)", "values": "as above"}, {"step": "CO* → C* + O*", "rev-vdW-DF2": [-0.12, 2.06, -9.5, -5.8, -3.2], "r²SCAN+rVV10": [-0.36, 2.14, -10.3, -6.5, -3.8], "optB88-vdW": [-0.15, 2.07, -9.5, -5.8, -3.2], "RPBE": [0.16, 2.39, -13.0, -8.6, -5.6], "bonds_at_the_saddle": "C–O 1.78 Å", "log10_prefactor": 12.4}]}, "the_precursor_alone": {"about": "One dose and purge of the precursor on the clean face at 400 °C, in rev-vdW-DF2's simulation.", "gases_given_off_less_taken_up_per_nm2": {"CO(g)": 14, "CoCp(CO)2(g)": -7.3, "H2(g)": 2.7, "C2H2(g)": 1.0, "CH2CHCCH(g)": 0.022}, "left_on_each_nm2": {"Co*": 5.0, "CHCHCCHCH*": 3.2, "cyclo[CH(Si)CHCHCHCH]*": 2.8, "CHCC*": 1.0, "CHCHCHCCH*": 0.14, "Co(cyclo[CCHCHCHCH])*": 0.11}, "one_of_its_routes": "CoSi2(s) + CoCp(CO)2(g) → CoSi(s) + Co* + cyclo[CH(Si)CHCHCHCH]* + 2 CO(g)", "steps": [{"step": "CoCp(CO)2(g) → CoCp(CO)2*", "values": "as above"}, {"step": "CoCp(CO)2* → CoCp(CO)* + CO*, with no saddle by assumption", "values": "as above"}, {"step": "CoCp(CO)* → Co(Cp)* + CO*", "values": "as above"}, {"step": "Co(Cp)* → Co* + (Cp)*", "rev-vdW-DF2": [-0.43, 0.39, 10.0, 10.7, 11.2], "r²SCAN+rVV10": [-0.44, 0.43, 9.5, 10.3, 10.9], "optB88-vdW": [-0.53, 0.29, 11.0, 11.5, 11.9], "RPBE": [-0.49, 0.19, 12.1, 12.4, 12.7], "bonds_at_the_saddle": "Co–C 2.67 Å", "log10_prefactor": 14.1}, {"step": "CO* → CO(g)", "times": "2", "values": "as above"}, {"step": "CoSi2(s) → CoSi(s) + Si*", "reaction_energy_eV": {"rev-vdW-DF2": 0.18, "r²SCAN+rVV10": 0.16, "optB88-vdW": 0.19, "RPBE": 0.08}}, {"step": "(Cp)* + Si* → cyclo[CH(Si)CHCHCHCH]*", "rev-vdW-DF2": [0.09, 0.74, 7.1, 8.5, 9.5], "r²SCAN+rVV10": [0.11, 0.95, 4.8, 6.7, 7.9], "optB88-vdW": [0.14, 0.76, 6.8, 8.3, 9.3], "RPBE": [-0.32, 0.59, 8.7, 9.9, 10.7], "bonds_at_the_saddle": "Si–C 2.54 Å", "log10_prefactor": 15.0}]}, "by_thermodynamics": {"about": "Each reactant's most favourable overall reaction by itself or with the film, whatever its rate, among the calculated solids and this network's gases, by rev-vdW-DF2's free energy at 300 °C.", "CoCp(CO)2": {"reaction": "9 CoSi2(s) + CoCp(CO)2(g) → 10 CoSi(s) + SiO2(s) + 7 SiC(s) + 5/2 H2(g)", "electronic energy, and free energy at 200, 300 and 400 °C with each gas at 1 bar, in eV": {"rev-vdW-DF2": [-9.93, -10.2, -10.16, -10.11], "r²SCAN+rVV10": [-10.56, -10.84, -10.8, -10.74], "optB88-vdW": [-10.26, -10.53, -10.5, -10.44], "RPBE": [-6.83, -7.1, -7.07, -7.01]}, "agreement": "The functionals agree on the sign at 300 °C, where they differ by up to 3.73 eV, or 39% of its mean size."}, "SiCl4": "none", "H2": "none"}, "decomposition_in_the_gas": {"method": "Single points in Gaussian bases in our DFT code, on PBE0-D3(BJ) structures, for the single steps that a search with the learned potential OrbMol-v2 found likeliest. Saddles have transition-state theory's rates, and bonds that break without one a ceiling, from rejoining at every collision. The rates are for 10 Pa of the vapour in 100 Pa of N2, and are forward ones alone, so less is lost where the products rejoin. Surfaces, chains and routes of several steps aren't counted, and can be far faster. Against 5 measured rates of silanes' and aluminium alkyls' eliminations at high pressure, the rates were off by a mean factor of 18.1 in ωB97M-V, 19.8 in PBE0-D3(BJ) and 86.0 in r²SCAN-D4. As free-energy barriers, in ωB97M-V, 8 differences between them of over 0.2 eV (0.68 on average) were 29% off, and 100% had the right sign. So ωB97M-V missed our pass mark (tenfold, with differences under 50% off and 85% right in sign). No transition metal's rate was checked, nor the slowing at low pressure. These rates aren't in the simulation.", "CoCp(CO)2": {"fastest_at_400_°C": "CoCp(CO)2 → CoCp(CO) + CO", "doubts": ["Some of these results are doubtful; see the notes after them."], "log10 of a ceiling on the calculated channels' forward rate per second at 200, 300 and 400 °C": {"ωB97M-V": [4.1, 5.4, 6.0], "PBE0-D3(BJ)": [2.8, 4.5, 5.5], "r²SCAN-D4": [-2.6, 1.0, 3.4], "ωB97M(2)": [-14.5, -8.8, -4.8], "CCSD(T)": [-1.1, 2.2, 4.2]}, "notes_on_the_results": {"doubts": ["The fastest channel, CoCp(CO)2 → CoCp(CO) + CO, needs a change of spin, so its real rate may be lower by many powers of ten.", "ωB97M-V's energy of CoCp(CO)2 → CoCp(CO) + CO is 66 kJ/mol below CCSD(T)'s 187 (both electronic), so the main value is unsure.", "The energy of CoCp(CO)2 → CoCp(CO) + CO by ωB97M(2) lies 108 kJ/mol outside the other functionals' 121 to 201 (all electronic). Either side may be wrong."]}}, "SiCl4": {"fastest_at_400_°C": "SiCl4 → SiCl3 + Cl", "log10 of a ceiling on the calculated channels' forward rate per second at 200, 300 and 400 °C": {"ωB97M-V": [-33.7, -25.2, -19.3], "PBE0-D3(BJ)": [-31.8, -23.6, -18.0], "r²SCAN-D4": [-31.6, -23.5, -17.9], "ωB97M(2)": [-33.3, -24.9, -19.1], "CCSD(T)": [-32.7, -24.4, -18.6]}}, "H2": {"fastest_at_400_°C": "H2 → 2 H", "log10 of a ceiling on the calculated channels' forward rate per second at 200, 300 and 400 °C": {"ωB97M-V": [-39.8, -31.6, -25.8], "PBE0-D3(BJ)": [-38.0, -30.1, -24.5], "r²SCAN-D4": [-39.4, -31.3, -25.6], "ωB97M(2)": [-39.8, -31.6, -25.8], "CCSD(T)": [-40.2, -31.9, -26.1]}}}}, "simulated_growth": {"about": "Simulated every 25 °C. Growth is the metal's atoms a nm² in the last cycle, and counts from 0.15. It's unlimited, as in chemical vapour deposition, if it's over 30 or if a dose of the precursor by itself still deposits over a quarter as much after 200 to 1,900 s of it, on the shared steps, which lack any traps or routes that this cycle's add. That deposit may then still be changing, by tenfold or more. What one reactant deposits otherwise is named at about that share, and etching is a net loss of the metal. Such rates assume an endless supply of gas. Self-limited growth needn't be saturated, since the cycle may clear the residues that stop a reactant by itself. A window is where growth is self-limited, the metal's share of the deposit is within 9 at.% of the film's, the precursor doesn't go on depositing with its residues, and no foreign solid is named. One is named only if it's favoured at the end of every dose (in unlimited growth, of the precursor's), among the elements and the incomplete set of compounds, nearly all binary, that were calculated. The face also has to hold over one atom a nm² of each of its foreign elements, even if only in whole ligands, so a solid may be favoured within a window too. Of several, the one that gains most for each of its atoms is named, though another may be more stable. All four functionals put every checked deposition from a halide, a carbonyl or RuO4 too far uphill, by about half of its enthalpy's mean size, so a lack of growth, or etching, may be false even where they agree.", "doubt": "As the precursor lands, a ligand already lets go of much of its hold on the metal, so its binding includes that, and its first barriers aren't those of the whole molecule. Whether a search finds such a form is partly chance, and can make similar precursors' binding differ by over 2 eV. The precursor's carbon has no sink in the model's main runs, so any that stays shuts the face, and limits the growth by assumption. A lack of deposition by the precursor alone, or a window's upper end, is therefore no sign that it's stable. In the other limit, if its carbon can also become graphite with no barrier, which may be too easy, the precursor alone first goes on depositing at 450 °C in rev-vdW-DF2. Only bare C atoms and chains become graphite, so any other fragments can jam the face, and delay that by over 100 K. At 250 °C in RPBE, where no growth is given, Co starts to deposit within 200 more cycles, though perhaps not as the pure film. A functional was run so long at one temperature at most, so growth may start late at others too.", "rev-vdW-DF2": {"outcomes": {"50 to 150 °C": "no growth of CoSi2", "175 °C": "no growth of CoSi2, with solid C favoured", "200 to 400 °C": "self-limited growth, off the film's composition, with solid C favoured", "425 °C": "no growth of CoSi2, with solid C favoured", "450 °C": "self-limited growth, off the film's composition, with solid C favoured", "475 °C": "self-limited growth, off the film's composition, with solid C favoured; a dose converts or removes nearly all of the main solid within reach, so the amounts may depend on that assumed depth", "500 °C": "self-limited growth, off the film's composition, with solid C favoured", "525 to 650 °C": "self-limited growth, off the film's composition"}, "°C": [100, 150, 200, 250, 300, 350, 400], "Co in a cycle": [0.0068, 0.016, 0.31, 0.61, 1.8, 1.4, 0.7], "Si in a cycle": [0, 0, 0, 0.01, 0, 0, 0.71], "Co from the precursor alone, with no sink for its carbon": [0, 0, 0, 0, 0, 0.0056, 0], "Co from the precursor alone, if its residues can form solids, and its carbon graphite, with no barrier": [0, 0, 0, 0, 0, 0.0054, 0.019], "still_changing_in_the_last_cycle": "125 and 275 °C", "earlier_cycles_that_did_grow_where_the_last_doesn't,_if_ten_or_more": {"150 °C": 23, "175 °C": 16}, "C left in broken ligands by its first dose": [33, 37, 37, 37, 37, 36, 34], "at_175_°C_where_the_cycles_give_no_growth": {"left_on_each_nm2": {"Co*": 5.0, "CHCHCCHCH*": 3.8, "cyclo[CH(Si)CHCHCHCH]*": 3.0, "Co(CO)*": 0.92}, "most_limiting_step": "CO* → CO(g), in the dose and purge of SiCl4. Its barrier on the bare face is 1.72 eV. Made ten times faster both ways, it raises the growth a few cycles later from 0.1 to 0.33, the most of 7 tried that pile up no residue. Over the last 20 of 200 more cycles the mean growth is 0.33 with that haste, and 0.1 without."}}, "r²SCAN+rVV10": {"outcomes": {"50 to 200 °C": "no growth of CoSi2", "225 to 375 °C": "no growth of CoSi2, with solid C favoured", "400 to 525 °C": "self-limited growth, off the film's composition, with solid C favoured", "550 to 650 °C": "self-limited growth, off the film's composition"}, "°C": [100, 150, 200, 250, 300, 350, 400], "Co in a cycle": [0, 0.016, 0, 0.0052, 0, 0.017, 0.3], "Si in a cycle": [0, 0, 0, 0, 0, 0.017, 0.3], "Co from the precursor alone, with no sink for its carbon": [0, 0, 0, 0, 0, 0, 0], "Co from the precursor alone, if its residues can form solids, and its carbon graphite, with no barrier": [0, 0, 0, 0, 0, 0, 0], "still_changing_in_the_last_cycle": "175, 350 and 400 °C", "C left in broken ligands by its first dose": [37, 38, 39, 40, 40, 40, 40], "at_375_°C_where_the_cycles_give_no_growth": {"left_on_each_nm2": {"Co*": 5.0, "CHCHCCHCH*": 4.4, "cyclo[CH(Si)CHCHCHCH]*": 2.9, "CHCHCH*": 0.5}, "most_limiting_step": "CHCHCCHCH* → CHCHCCH* + CH*, in the dose and purge of H2. Its barrier on the bare face is 1.93 eV. Made ten times faster both ways, it raises the growth a few cycles later from 0.06 to 0.18, the most of 30 tried that pile up no residue. Over the last 20 of 200 more cycles the mean growth is 0.48 with that haste, and 0.058 without."}}, "optB88-vdW": {"outcomes": {"50 to 125 °C": "no growth of CoSi2", "150 °C": "no growth of CoSi2, with solid C favoured", "175 to 350 °C": "self-limited growth, off the film's composition, with solid C favoured", "375 °C": "no growth of CoSi2, with solid C favoured", "400 to 425 °C": "no growth of CoSi2, with solid C favoured; a dose converts or removes nearly all of the main solid within reach, so the amounts may depend on that assumed depth", "450 to 475 °C": "self-limited growth, off the film's composition, with solid C favoured; a dose converts or removes nearly all of the main solid within reach, so the amounts may depend on that assumed depth", "500 °C": "self-limited growth, off the film's composition, with solid C favoured", "525 to 650 °C": "self-limited growth, off the film's composition"}, "°C": [100, 150, 200, 250, 300, 350, 400], "Co in a cycle": [0.015, 0.14, 0.6, 1.3, 1.7, 0.93, 0.035], "Si in a cycle": [0, 0, 0.0057, 0, 0, 0.021, 0.024], "Co from the precursor alone, with no sink for its carbon": [0, 0, 0, 0, 0, 0, 0.0087], "Co from the precursor alone, if its residues can form solids, and its carbon graphite, with no barrier": [0, 0, 0, 0, 0, 0, 0.013], "still_changing_in_the_last_cycle": "100 and 275 to 325 °C", "earlier_cycles_that_did_grow_where_the_last_doesn't,_if_ten_or_more": {"125 °C": 27, "150 °C": 16}, "C left in broken ligands by its first dose": [32, 38, 38, 38, 38, 38, 35], "at_150_°C_where_the_cycles_give_no_growth": {"left_on_each_nm2": {"Co*": 5.0, "CHCHCCHCH*": 3.5, "cyclo[CH(Si)CHCHCHCH]*": 2.9, "Co(CO)*": 0.65}, "most_limiting_step": "CO* → CO(g), in the dose and purge of CoCp(CO)2. Its barrier on the bare face is 1.71 eV. Made ten times faster both ways, it raises the growth a few cycles later from 0.14 to 0.25, the most of 7 tried that pile up no residue. Over the last 20 of 200 more cycles the mean growth is 0.25 with that haste, and 0.14 without."}}, "RPBE": {"outcomes": {"50 to 100 °C": "no growth of CoSi2", "125 to 250 °C": "no growth of CoSi2, with solid C favoured", "275 to 375 °C": "self-limited growth, off the film's composition, with solid C favoured", "400 to 650 °C": "self-limited growth, off the film's composition"}, "°C": [100, 150, 200, 250, 300, 350, 400], "Co in a cycle": [0, 0, 0.056, 0.12, 0.36, 0.66, 1.4], "Si in a cycle": [0, 0, 0, 0.0078, 0, 0, 0], "Co from the precursor alone, with no sink for its carbon": [0, 0, 0.011, 0, 0, 0.0052, 0.0063], "Co from the precursor alone, if its residues can form solids, and its carbon graphite, with no barrier": [0, 0, 0.011, 0, 0, 0, 0.021], "still_changing_in_the_last_cycle": "50, 225 to 275 and 325 °C", "earlier_cycles_that_did_grow_where_the_last_doesn't,_if_ten_or_more": {"75 °C": 20, "100 °C": 16, "125 °C": 15, "150 °C": 15, "175 °C": 16, "200 °C": 19, "225 °C": 21, "250 °C": 23}, "C left in broken ligands by its first dose": [15, 18, 13, 10, 9.6, 9.1, 7.7], "at_250_°C_where_the_cycles_give_no_growth": {"left_on_each_nm2": {"Co*": 5.0, "CHCHCCHCH*": 2.9, "cyclo[CH(Si)CHCHCHCH]*": 1.9, "Co(CO)*": 0.082}, "Co in a cycle, as the mean of the last 20 of 200 more": 0.25, "most_limiting_step": "None was confirmed. Making CO* → CO(g) ten times faster both ways raises the growth a few cycles later from 0.12 to 0.19, the most of 8 tried that pile up no residue, but that gain fades. Over the last 20 of 200 more cycles the mean growth is 0.3 with that haste, and 0.25 without. No other step was followed so long."}}, "rev-vdW-DF2, if every adsorbate crowds every other": {"50 to 100 °C": "no growth of CoSi2", "125 to 325 °C": "no growth of CoSi2, with solid C favoured", "350 to 450 °C": "self-limited growth, off the film's composition, with solid C favoured", "475 to 650 °C": "self-limited growth, off the film's composition"}, "rev-vdW-DF2, if a metal atom can join or leave the film with one halogen, as at a kink": {"50 to 150 °C": "no growth of CoSi2", "175 °C": "no growth of CoSi2, with solid C favoured", "200 to 400 °C": "self-limited growth, off the film's composition, with solid C favoured", "425 °C": "no growth of CoSi2, with solid C favoured", "450 °C": "self-limited growth, off the film's composition, with solid C favoured", "475 °C": "self-limited growth, off the film's composition, with solid C favoured; a dose converts or removes nearly all of the main solid within reach, so the amounts may depend on that assumed depth", "500 °C": "self-limited growth, off the film's composition, with solid C favoured", "525 to 650 °C": "self-limited growth, off the film's composition"}}, "one_simulated_cycle": {"about": "Cycle 100 of rev-vdW-DF2's simulation at 300 °C, on each nm². Only the largest amounts are given.", "doses": [{"dose": "CoCp(CO)2", "gases_given_off_less_taken_up": {"CO(g)": 3.5, "CoCp(CO)2(g)": -1.8, "H2(g)": 0.88}, "left_after_its_purge": {"Co*": 5.0, "CoCl*": 5.0, "Co(cyclo[CCHCHCHCH])*": 2.2, "CHCHCCHCH*": 1.6, "CHCHCH*": 0.082}, "change_in_solids": {}}, {"dose": "SiCl4", "gases_given_off_less_taken_up": {"C2H2(g)": 0.0066}, "left_after_its_purge": {"Co*": 5.0, "CoCl*": 5.0, "Co(cyclo[CCHCHCHCH])*": 2.2, "CHCHCCHCH*": 1.6, "CHCHCH*": 0.082}, "change_in_solids": {}}, {"dose": "H2", "gases_given_off_less_taken_up": {"H2(g)": -1.8, "CpH(g)": 1.7, "CH3CCH(g)": 0.01}, "left_after_its_purge": {"Co*": 5.0, "CoCl*": 5.0, "CHCHCCHCH*": 1.6, "Co(cyclo[CCHCHCHCH])*": 0.45, "CHCHCH*": 0.083}, "change_in_solids": {"Co(s)": 1.8}}]}, "simulated_window_up_to_400_°C": {"rev-vdW-DF2": "none", "r²SCAN+rVV10": "none", "optB88-vdW": "none", "RPBE": "none", "agreement": "No functional has one.", "rev-vdW-DF2, if every adsorbate crowds every other": "none", "rev-vdW-DF2, if a metal atom can join or leave the film with one halogen, as at a kink": "none", "self-limited growth, without the window's other conditions": {"rev-vdW-DF2": "200 to 400 °C", "r²SCAN+rVV10": "400 °C", "optB88-vdW": "175 to 350 °C", "RPBE": "275 to 400 °C"}}}